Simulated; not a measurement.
{"formula": "MgSiO3", "space_group": "Pbcn", "property": "band gap under pressure", "method": {"name": "r²SCAN, from cells of slightly less and more volume with the shape and atoms relaxed, at 0 K", "program": "dft", "known_error": "In our tests of r²SCAN on nine mostly stiff crystals without moments, the gap's dE/d ln V was on average 1.0 eV from the measured one and its dE/dP 7 meV per GPa, though a soft crystal's error per GPa can be many times that."}, "notes": ["The remaining notes are on the crystal's structure and ground state.", "A real form can lie above another if it is made at high pressure or temperature. DFT can also misrank two forms, as r²SCAN puts rutile above anatase, and hcp Co above bcc.", "The gap in r²SCAN is typically 20 to 30% too narrow, by our tests."], "values": {"gap_slope_with_pressure_meV_per_GPa": 44.0, "gap_slope_with_log_volume_eV": -5.07, "least_direct_gap_slope_with_log_volume_eV": -5.07, "hydrostatic_bulk_modulus_GPa": 115}, "measured": ["Measured: bulk modulus 112 GPa (protoenstatite).", "Measured: bulk modulus 112 GPa (protoenstatite, 298 K, adiabatic)."], "structure": {"cell": {"a": 9.264, "b": 8.726, "c": 5.318}, "sites": [["Mg", "4c", 0, 0.0962, 0.25], ["Mg", "4c", 0, 0.7372, 0.25], ["Si", "8d", 0.2078, 0.4088, 0.0663], ["O", "8d", 0.1181, 0.0939, 0.5783], ["O", "8d", 0.123, 0.2502, 0.0696], ["O", "8d", 0.1505, 0.4753, 0.79]], "relaxed_in": "r²SCAN", "starting_structure": "a measured one from the Crystallography Open Database"}, "ground_state": {"method": "r²SCAN", "program": "dft", "energy_above_hull_meV_per_atom": 6, "band_gap_eV": 5.54, "magnetic_order": "none"}, "notes_on_the_results": {"notes": ["With 2% less and more volume (steps of 0.02 in ln V), and the shape and atoms relaxed, the pressure changes by +2.44 and −2.17 GPa, which is a bulk modulus of 115 GPa. Each 1% of volume changes a by 0.25%, b by 0.47% and c by 0.28%.", "The r²SCAN gap changes by +105 meV when squeezed and by −98 meV when stretched, so dE/d ln V is −5.07 eV and dE/dP is 44.0 meV per GPa.", "The gap stays direct, so the least direct gap has nearly the same slope.", "The remaining notes are on the crystal's structure and ground state.", "The crystal lies 6 meV per atom above another structure of this formula, a measured one (COD 1548551) in space group P2_1/c."]}, "run_times": {"this_property": ["r²SCAN relaxation in a fixed cell, 6 runs (40 atoms, 90 k-points): from 17 s (2 steps) to 40 s (5 steps) on 16 vCPUs (AMD EPYC), summing to 3.0 min.", "r²SCAN single point with band energies, 3 runs (40 atoms, 24 k-points, bands at 46 k-points): 14 to 18 s each on 16 vCPUs (AMD EPYC), summing to 47 s.", "Together these used 60 vCPU-minutes."]}}